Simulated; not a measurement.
{"formula": "GdYbAgS3", "space_group": "C2/m", "property": "Bader charges", "method": {"name": "r²SCAN, with Bader's analysis of the density", "program": "our DFT code", "known_error": "In our tests on over 100 crystals, our DFT code's and VASP's mean charges of an element differed by 0.01 e in the median, and by about 0.3 e at most, in perchlorates, where our DFT code's match a calculation with all the electrons."}, "notes": ["Sites are numbered by element in the order of the structure's list, and are given only where an element's atoms differ by 0.05 e or more.", "A Bader charge is not an oxidation state: in a salt it's usually smaller, and in an alloy it also counts how the atoms share the space.", "Our own script averages the atoms' charges, and gives any maximum of the density on a bond between two like atoms of a non-metal or metalloid to those atoms.", "Electrons between the atoms, as in an electride, count as an atom's unless the density has a maximum there.", "The values leave out spin–orbit coupling.", "The remaining notes are on the crystal's structure and ground state.", "r²SCAN binds trivalent Yb too weakly, by about 0.6 eV for each Yb atom beyond its usual error, and divalent YbCl₂ by 0.4, in our tests against measurement.", "r²SCAN can choose the wrong magnetic order in a metal."], "caution": "The crystal's structure or ground state is in some doubt; see the notes after the results.", "structure": {"cell": {"a": 17.256, "b": 3.851, "c": 8.134, "beta": 104.02}, "sites": [["Ag", "4i", 0.0261, 0, 0.7149], ["Gd", "4i", 0.3347, 0, 0.4078], ["Yb", "4i", 0.3677, 0, 0.9285], ["S", "2a", 0, 0, 0], ["S", "2d", 0, 0.5, 0.5], ["S", "4i", 0.1704, 0, 0.3452], ["S", "4i", 0.1822, 0, 0.8438]], "relaxed_in": "r²SCAN", "starting_structure": "a calculated one from the Open Quantum Materials Database"}, "values": {"mean_charges_e": {"Ag": 0.34, "Gd": 1.87, "Yb": 1.62, "S": -1.27}, "charges_of_unlike_sites_e": {"S1": -1.21, "S2": -1.05, "S3": -1.39, "S4": -1.31}, "mean_basin_volumes_Å3": {"Ag": 19.4, "Gd": 16.4, "Yb": 16.6, "S": 26.2}}, "ground_state": {"method": "r²SCAN", "program": "our DFT code", "energy_above_hull_meV_per_atom": 96, "magnetic_order": "antiferromagnetic", "kind_of_order_is_decided_in_this_method": false}, "notes_on_the_results": {"notes": ["The remaining notes are on the crystal's structure and ground state.", "The magnetic order is undecided, since the lowest states are too close to rank with confidence.", "r²SCAN puts ytterbium's filled 4f states too high, which often closes a gap. In that functional the crystal's electrons nearly fill whole bands, so the real one may well be a semiconductor.", "Spin–orbit coupling takes the ground state's density of states at the Fermi level from 0.41 to 0.18 per eV per atom."]}, "run_times": {"this_property": ["Our DFT code, r²SCAN single point with Bader charges (24 atoms, 225 k-points, spin-polarised): 4.4 min on 16 vCPUs (Intel Xeon)."]}}